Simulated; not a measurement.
{"formula": "Ag4Cu3F10", "space_group": "I4/mmm", "property": "relaxed structure and formation energy", "method": {"name": "r²SCAN", "program": "dft", "known_error": "On oxides and halides in our tests, it missed measured formation enthalpies by 0.07 eV per atom and volumes by 1% on average. Its competing phases and elements may have used one too. Put on one zero, their energies agreed within 0.13 meV per atom in nine of ten, but about one magnetic run in fifty ended in another state."}, "notes": ["A learned potential took the relaxation's first steps, and DFT finished it. No distortion of lower symmetry was looked for, except any that an order of spins or orbitals brings, so the crystal may be unstable against one.", "The hull is built from a list of measured and predicted phases of these elements, in the same method. Most of those were relaxed by a learned potential and then loosely by DFT, which in a few left the potential's cell as it was.", "In our tests the cohesive energies of 22 transition metals missed by 0.4 eV per atom on average, and a compound carries its elements' errors in proportion.", "The states at the Fermi level are averaged over about 0.1 eV.", "A label such as Ag1 counts that element's sites, in the structure's order.", "The formation energy is relative to fcc Ag, fcc Cu and F₂ molecules.", "Our list of phases has no other structure of this formula, so none was compared.", "Without a U, r²SCAN can turn an insulating oxide or halide with moments into a metal.", "r²SCAN can give a metal moments that are too large, or that the real one lacks, and can choose the wrong order."], "caution": "Some of these results are doubtful; see the notes after them.", "values": {"formation_energy_eV_per_atom": -1.482, "energy_above_hull_meV_per_atom": 49, "cohesive_energy_eV_per_atom": 3.36, "band_gap_eV": 0.0, "states_at_fermi_level_per_eV_per_atom": 0.15, "unenhanced_sommerfeld_coefficient_mJ_per_K2_per_mol_of_atoms": 0.35, "density_g_per_cm3": 6.21, "volume_Å3_per_atom": 12.78, "magnetic_order": "ferromagnetic", "kind_of_order_is_decided_in_this_method": false, "net_moment_μB_per_formula_unit": 3.0, "dimensions_of_bonding": 3, "is_polar": false, "nearest_neighbours_Å": {"Cu–F": 1.93, "Ag–F": 2.27}, "neighbours": {"Ag1": "9 F (1 at 2.27, 4 at 2.63 and 4 at 2.82 Å)", "Ag2": "12 F (4 at 2.77, 4 at 2.79 and 4 at 2.81 Å) [AgF₁₂ cuboctahedron]", "Cu1 and Cu2": "6 F at 1.93 to 2.02 Å [CuF₆ octahedron]", "F1, F2 and F4": "2 Cu at 1.93 to 2.02 Å (177 to 180° apart) and 4 Ag at 2.63 to 2.81 Å", "F3": "1 Cu at 1.94 Å and 5 Ag (1 at 2.27 and 4 at 2.82 Å)"}, "shortest_distances_of_other_pairs_Å": {"Ag–Cu": 3.27, "Ag–Ag": 3.68, "Cu–Cu": 3.95}, "lowest_mixture_of_other_formulas": [{"formula": "AgCuF3", "space_group": "P-1", "share_of_atoms": 0.588, "formation_energy_eV_per_atom": -1.578, "structure_is_from": "the Materials Project"}, {"formula": "Ag2CuF4", "space_group": "P2_1/c", "share_of_atoms": 0.412, "formation_energy_eV_per_atom": -1.465, "structure_is_from": "our own calculations"}], "energy_above_that_mixture_meV_per_atom": 49}, "structure": {"cell": {"a": 3.969, "c": 27.581}, "sites": [["Ag", "4e", 0, 0, 0.2962], ["Ag", "4e", 0, 0, 0.4297], ["Cu", "2a", 0, 0, 0], ["Cu", "4e", 0, 0, 0.1432], ["F", "4c", 0, 0.5, 0], ["F", "4e", 0, 0, 0.0731], ["F", "4e", 0, 0, 0.2137], ["F", "8g", 0, 0.5, 0.1414]], "relaxed_in": "r²SCAN", "before_relaxation": {"source": "a calculated one from the Alexandria database", "space_group": "I4/mmm", "cell": {"a": 4.054, "c": 27.82}, "sites": [["Ag", "4e", 0, 0, 0.2963], ["Ag", "4e", 0, 0, 0.4305], ["Cu", "2a", 0, 0, 0], ["Cu", "4e", 0, 0, 0.1426], ["F", "4c", 0, 0.5, 0], ["F", "4e", 0, 0, 0.0711], ["F", "4e", 0, 0, 0.214], ["F", "8g", 0, 0.5, 0.1406]]}}, "notes_on_the_results": {"notes": ["Through its 9 F, Ag1 shares faces with 5 Ag and 4 Cu, edges with 4 Ag, and corners with 8 Ag and 1 Cu. Through its 12 F, Ag2 shares faces with 6 Ag and 8 Cu, and corners with 12 Ag. Through its 6 F, Cu1 shares faces with 8 Ag, and corners with 6 Cu (Cu–F–Cu 180°). Through its 6 F, Cu2 shares faces with 8 Ag, and corners with 1 Ag and 5 Cu (Cu–F–Cu 177 to 180°).", "The relaxed crystal is itself among the listed phases, one from Alexandria.", "The magnetic order is undecided, since the lowest states are too close to rank with confidence.", "The Cu ions lie on a symmetry axis and, by a rough count from the net moment, may have their d level partly filled, and no run started from a Jahn–Teller distortion that alternates from ion to ion. So r²SCAN could have missed a gap that needs such a distortion, or an order of the orbitals or charges.", "Its electrons could fill whole bands, but these overlap the next by at least 1.65 eV."]}, "run_times": {"relaxation_and_ground_state": ["The learned potential PET-MAD, first guess at the structure, which DFT may not use (17 atoms): 14 s on 4 vCPUs (AMD EPYC).", "r²SCAN single point, 11 runs (17 atoms): from 13 s (144 k-points, light settings) to 35 s (144 k-points, spin-polarised, light settings) on 4 vCPUs (AMD EPYC), summing to 4.4 min.", "r²SCAN single point, 8 runs (spin-polarised, light settings): from 11 s (34 atoms, 72 k-points) to 70 s (34 atoms, 100 k-points) on 16 vCPUs (AMD EPYC), summing to 4.3 min.", "r²SCAN relaxation, 7 runs (spin-polarised): from 26 s (17 atoms, 400 k-points, 5 steps) to 4.9 min (68 atoms, 169 k-points, 7 steps) on 16 vCPUs (AMD EPYC), summing to 11 min.", "r²SCAN single point with band energies, 3 runs (17 atoms, 676 k-points, spin-polarised): from 16 s (bands at 7 k-points) to 42 s (bands at 119 k-points) on 16 vCPUs (AMD EPYC), summing to 77 s.", "Together these used 4.6 vCPU-hours."]}}